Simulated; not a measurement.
{"formula": "Ba2CaWO6", "space_group": "I4/m", "property": "point defect", "of": {"defect": "W on Ca's site"}, "method": {"name": "HSE06 supercell at one k-point, with the atoms held where r²SCAN left them after a search in PBEsol, and corrected for its size", "program": "VASP 6.6.1, with our DFT code for the band gap and the permittivities, and pydefect 0.10.1 for the correction", "known_error": "This sort of defect wasn't checked systematically, but donors' levels deeper than 0.1 eV were 0.3 eV from measured ones on average, and anion vacancies' 0.5 eV."}, "notes": ["Charges from +5 to +2 were calculated, in a supercell of 60 atoms whose images lie 10.3 Å apart. There, at one mean-value k-point, away from Γ, VASP relaxed 13 defect structures with PBEsol, and then, with r²SCAN, the best at each charge that the defect held. A relaxation stops, often at its first step in the second functional, once it is predicted to gain under 4 meV more in the first or 8 meV in the second, and that gain is counted. One that runs out of steps may have up to 50 meV left. The size correction (after Kumagai and Oba) uses a static permittivity of 24 to 27 by axis.", "Each charge's spin was chosen at a k-point that splits degenerate levels, and in PBEsol unless another came close there, so a higher one may be the true one. Only the nearest neighbours are listed, so longer bonds may be left out.", "In such a compound of W, HSE06's gap may be too wide as well as too narrow, and the levels' depths err with it.", "The remaining notes are on the crystal's structure and ground state.", "In a wide-gap oxide of Ti, V, Nb, Ta, Mo or W, the gap in r²SCAN is typically 0 to 15% below the measured edge of absorption, by our tests."], "caution": "Some of these results are doubtful; see the notes after them.", "values": {"host_band_gap_eV": 4.33, "stable_charges": null, "transition_levels": [{"charges": "+4/+1", "above_valence_band_eV": null, "below_conduction_band_eV": null}, {"charges": "+1/0", "above_valence_band_eV": null, "below_conduction_band_eV": null}]}, "structure": {"cell": {"a": 5.928, "c": 8.44}, "sites": [["Ba", "4d", 0, 0.5, 0.25], ["Ca", "2a", 0, 0, 0], ["W", "2b", 0, 0, 0.5], ["O", "4e", 0, 0, 0.2716], ["O", "8h", 0.2442, 0.2998, 0]], "relaxed_in": "r²SCAN", "starting_structure": "a measured one from the Crystallography Open Database"}, "ground_state": {"method": "r²SCAN", "program": "our DFT code", "energy_above_hull_meV_per_atom": 0, "magnetic_order": "none"}, "notes_on_the_results": {"notes": ["VASP then ran HSE06 on five of the defect's structures and on the perfect cell, with the atoms held. Those are the states that were stable in r²SCAN or might become so, with any other spin that lay lowest in PBEsol but that neither of the two could hold, and the hybrid hasn't tested any other charge. The valence-band top is the perfect cell's highest level, moved by r²SCAN's step from its k-point to the true top, and the gap of 4.3 eV is HSE06's by our DFT code. These values leave out spin–orbit coupling, which narrows the ground state's gap by 0.02 eV.", "The study in r²SCAN has these doubts. An electron traps itself beside it by 0.29 eV, and in the perfect crystal by 0.20 eV, so the defect hardly binds it, and the energy and levels at a charge of +3 aren't counted. Whether a charge more negative than +2 is stable isn't known, since that turns on an energy that this method can't give. The hybrid ran only on its structures, so a level beside a charge of +3 isn't settled here either.", "A carrier is widely spread in the hybrid. In so small a cell its exchange with itself and the size correction then make its level too deep, so that isn't settled.", "A charge of +5 isn't counted, since its last carriers are probably the band's own, which only so small a cell holds near the defect.", "As the Fermi level rises through the gap, the defect's charge seems to go from +5 to +4, then +1, then 0. (+5/+4) isn't settled, and came out 0.13 eV above the valence-band top and 4.19 eV below the conduction-band bottom. (+4/+1) isn't settled: at a charge of +1, a further electron may well be held like the one before it, but this method can't show by how much. (+1/0) isn't settled: at a charge of +1, a further electron may well be held like the one before it, but this method can't show by how much. It isn't known whether the defect can turn negative.", "Counting from the valence-band top, the study from r²SCAN's energies, in the same gap, has (+4/+3) at 4.04 eV; (+3/+2) not settled; (+2/+1) not settled; (+1/0) not settled. That study's energy at a charge of +3 isn't plain r²SCAN's, whose self-interaction tends to spread a carrier. The trapped electron's energy is taken from its orbital, as calculated in the same structure without that carrier. Not all of that study's levels are settled.", "At a charge of +4, it has 6 O at 1.93 to 1.97 Å, where Ca had 6 O at 2.29 Å. At a charge of +5, with one unpaired electron, it has 6 O at 1.92 to 1.98 Å, where Ca had 6 O at 2.29 Å. At a charge of +2, with two unpaired electrons and 76% of the atoms' spin on one W, it has 6 O at 2.01 to 2.10 Å, where Ca had 6 O at 2.29 Å.", "At a charge of +5 a carrier has a wide orbital, which in so small a cell gains up to 0.15 eV too much by exchange with itself, so it may be bound that much less.", "Where W has a partly filled d or f shell, its levels are less sure, since its structures and spins come from semilocal functionals, and a hybrid too can misplace such a shell. That near the valence-band top, and at so high a charge, (+5/+4) may not lie in the gap at all, given the error of the correction for the cell's size. At a charge of +5 the correction for the cell's size is −1.3 eV. It takes the charge as a point, and hasn't been tested here at so high a charge, so what rests on that state is less sure than usual."]}, "run_times": {"this_property": ["Our DFT code, HSE06 single point with band energies (10 atoms, 4×4×4 k-mesh, bands at 1 k-point): 28 s on 16 vCPUs (AMD EPYC).", "Our DFT code, r²SCAN single point with band energies (10 atoms, 5×5×5 k-mesh, bands at 4 k-points): 5 s on 4 vCPUs (AMD EPYC).", "Our DFT code, r²SCAN DFPT Γ-point phonons, permittivity and Born charges with their ground state (10 atoms, 4×4×4 k-mesh, further k-points of its own for the field's response): 15 s on 16 vCPUs (AMD EPYC).", "pydefect, finite-size charge corrections, 31 runs: 1 to 3 s each on 4 vCPUs (AMD EPYC), summing to 69 s.", "Its runs, timed or not, include those on the perfect crystal, and the semilocal search for the defect's structures."]}}